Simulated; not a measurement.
{"formula": "Ba2MgZn3Ga4", "space_group": "P-4m2", "property": "relaxed structure and formation energy", "method": {"name": "r²SCAN", "program": "dft", "known_error": "On alloys and other crystals with few anions or none in our tests, it missed measured formation enthalpies by 0.05 eV per atom and volumes by 1.5% on average. Its competing phases and elements may have used any of our builds. Put on one zero, their energies agreed within 0.13 meV per atom in nine of ten, but about one magnetic run in fifty ended in another state."}, "notes": ["A learned potential took the relaxation's first steps, and DFT finished it. No distortion of lower symmetry was looked for, except any that an order of spins or orbitals brings, so the crystal may be unstable against one.", "The hull is built from a list of measured and predicted phases of these elements, in the same method. Most of those were relaxed by a learned potential and then loosely by DFT, which in a few left the potential's cell as it was.", "The states at the Fermi level are averaged over about 0.1 eV.", "A label such as Zn1 counts that element's sites, in the structure's order.", "Our list of phases has no other structure of this formula, so none was compared."], "structure": {"cell": {"a": 4.529, "c": 11.131}, "sites": [["Ba", "2g", 0, 0.5, 0.2568], ["Mg", "1a", 0, 0, 0], ["Zn", "1b", 0.5, 0.5, 0], ["Zn", "2g", 0, 0.5, 0.6256], ["Ga", "1c", 0.5, 0.5, 0.5], ["Ga", "1d", 0, 0, 0.5], ["Ga", "2g", 0, 0.5, 0.8638]], "relaxed_in": "r²SCAN", "before_relaxation": {"source": "a calculated one from the Alexandria database", "space_group": "P-4m2", "cell": {"a": 4.59, "c": 11.194}, "sites": [["Ba", "2g", 0, 0.5, 0.2563], ["Mg", "1a", 0, 0, 0], ["Zn", "1b", 0.5, 0.5, 0], ["Zn", "2g", 0, 0.5, 0.6255], ["Ga", "1c", 0.5, 0.5, 0.5], ["Ga", "1d", 0, 0, 0.5], ["Ga", "2g", 0, 0.5, 0.8639]]}}, "values": {"formation_energy_eV_per_atom": -0.361, "energy_above_hull_meV_per_atom": 51, "cohesive_energy_eV_per_atom": 2.52, "band_gap_eV": 0.0, "states_at_fermi_level_per_eV_per_atom": 0.43, "unenhanced_sommerfeld_coefficient_mJ_per_K2_per_mol_of_atoms": 1.01, "density_g_per_cm3": 5.63, "volume_Å3_per_atom": 22.83, "magnetic_order": "none", "dimensions_of_bonding": 3, "is_polar": false, "nearest_neighbours_Å": {"Zn–Ga": 2.65, "Mg–Ga": 2.73, "Ba–Zn": 3.46}, "neighbours": {"Ba": "6 Zn (4 at 3.46 and 2 at 3.65 Å), 8 Ga (4 at 3.47 and 4 at 3.53 Å) and 2 Mg at 3.65 Å", "Mg": "4 Ga at 2.73 Å, 4 Zn at 3.20 Å and 4 Ba at 3.65 Å [distorted cuboctahedron]", "Zn1": "4 Ga at 2.73 Å, 4 Mg at 3.20 Å and 4 Ba at 3.65 Å [distorted cuboctahedron]", "Zn2": "5 Ga (1 at 2.65 and 4 at 2.66 Å) and 4 Ba at 3.46 Å", "Ga1 and Ga2": "4 Zn at 2.66 Å, 4 Ga at 3.20 Å and 4 Ba at 3.53 Å [distorted cuboctahedron]", "Ga3": "3 Zn (1 at 2.65 and 2 at 2.73 Å), 2 Mg at 2.73 Å and 4 Ba at 3.47 Å"}, "lowest_mixture_of_other_formulas": [{"formula": "BaGa2", "space_group": "P6/mmm", "share_of_atoms": 0.554, "formation_energy_eV_per_atom": -0.577, "structure_is_from": "the Materials Project"}, {"formula": "MgZn2", "space_group": "P6_3/mmc", "share_of_atoms": 0.3, "formation_energy_eV_per_atom": -0.165, "structure_is_from": "the Materials Project"}, {"formula": "BaZn13", "space_group": "Fm-3c", "share_of_atoms": 0.108, "formation_energy_eV_per_atom": -0.216, "structure_is_from": "the Materials Project"}, {"formula": "BaGa4", "space_group": "I4/mmm", "share_of_atoms": 0.038, "formation_energy_eV_per_atom": -0.509, "structure_is_from": "the Materials Project"}], "energy_above_that_mixture_meV_per_atom": 51}, "notes_on_the_results": {"notes": ["The formation energy is relative to bcc Ba, hcp Mg, hcp Zn and α-Ga.", "No lower state came from starting with parallel spins."]}, "run_times": {"relaxation_and_ground_state": ["The learned potential PET-MAD, first guess at the structure, which DFT may not use (10 atoms): 19 s on 4 vCPUs (AMD EPYC).", "r²SCAN single point, 5 runs (10 atoms): from 11 s (144 k-points, light settings) to 22 s (384 k-points) on 4 vCPUs (AMD EPYC), summing to 84 s.", "r²SCAN relaxation, 2 runs (10 atoms, 4 steps): 12 s (192 k-points) and 14 s (384 k-points) on 16 vCPUs (AMD EPYC).", "r²SCAN single point with band energies (10 atoms, 196 k-points, bands at 121 k-points): 13 s on 16 vCPUs (AMD EPYC).", "Together these used 17 vCPU-minutes."]}}